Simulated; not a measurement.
{"formula": "ScTa3C4", "space_group": "Cmmm", "property": "Bader charges", "method": {"name": "r²SCAN, with Bader's analysis of the density", "program": "our DFT code", "known_error": "In our tests on over 100 crystals, our DFT code's and VASP's mean charges of an element differed by 0.01 e in the median, and by about 0.3 e at most, in perchlorates, where our DFT code's match a calculation with all the electrons."}, "notes": ["A Bader charge is not an oxidation state: in a salt it's usually smaller, and in an alloy it also counts how the atoms share the space.", "Our own script averages the atoms' charges, and gives any maximum of the density on a bond between two like atoms of a non-metal or metalloid to those atoms.", "Electrons between the atoms, as in an electride, count as an atom's unless the density has a maximum there.", "The values leave out spin–orbit coupling."], "structure": {"cell": {"a": 6.367, "b": 8.967, "c": 3.171}, "sites": [["Sc", "2a", 0, 0, 0], ["Ta", "2b", 0.5, 0, 0], ["Ta", "4f", 0.25, 0.25, 0.5], ["C", "4h", 0.2585, 0, 0.5], ["C", "4i", 0, 0.253, 0]], "relaxed_in": "r²SCAN", "starting_structure": "a calculated one from the Alexandria database"}, "values": {"mean_charges_e": {"Sc": 1.71, "Ta": 2.05, "C": -1.96}, "mean_basin_volumes_Å3": {"Sc": 8.5, "Ta": 10.9, "C": 12.4}}, "ground_state": {"method": "r²SCAN", "program": "our DFT code", "energy_above_hull_meV_per_atom": 0, "magnetic_order": "none"}, "run_times": {"this_property": ["Our DFT code, r²SCAN single point with Bader charges (8 atoms, 960 k-points): 27 s on 4 vCPUs (AMD EPYC)."]}}